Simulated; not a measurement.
{"material": "amorphous SiO₂/largely crystalline HfO₂ with an oxide layer of 75% Ge and 25% Ta", "family": "dipole layers between amorphous silica and largely crystalline hafnia", "design": {"dopant": "Ta", "codopant": "Ge", "share": 75}, "added_cations_1e14_per_cm2": {"Ge": 5.44, "Ta": 1.81}, "method": "Learned potentials made this structure. NEP89 quenched the two films, and PET-MAD relaxed them, and then, with every mass set to 25 u, melted the middle of the stack at 5000 K, held it at 3200 K for 4.5 ps, cooled it to 1400 K in 9 ps and then to 100 K, and relaxed it. r²SCAN at 500 eV (PAW, Γ point, dipole correction) then relaxed it for up to 12 steps, towards 0.12 eV/Å. Atoms tagged 0 stayed where the potentials put them, and those tagged 2 moved as one body. The undoped stacks' and crystalline oxides' values were calculated beforehand in the DFT code, with the same PAW files. A threshold shift is the vacuum step of a blank, which is the same stack with a layer of HfO₂, less this stack's.", "check_against_measurements": "This method missed its check: for six elements, differences between mean shifts were 0.32 V off, where 0.25 was allowed and predicting no change gives 0.44. That supports a large change's direction, and not its size. The other quantities are unchecked. No measured shift was compared for Ge.", "limits": "There is no silicon channel, gate metal or fixed charge, and the layer was put at the interface by hand. The potentials have no explicit long-range electrostatics. PET-MAD's energies favour large dipoles more than r²SCAN's do, so it probably exaggerates differences between layers. The slab's free faces can set its gap. The melt's height is fixed by an assumed volume for each oxide, which the added thickness mostly repeats.", "note": "This is one small glass. Its step scatters from glass to glass by 0.6 to 1.2 V, depending on the layer, so only the mean of many is a prediction. A state's shares are as the DFT code divides it among the atoms, and another division would give other shares.", "zero_of_the_shifts": "The blank only adds HfO₂ to HfO₂, which should shift nothing, yet its vacuum step lies 0.26 ± 0.05 V from that of the stack with no layer, for an unknown cause. So the zero of these shifts is unsure by about that much, and those from the blank were mostly more negative than the measured ones. This layer's mean shift is negative from the blank and positive from the stack with no layer, so the calculation doesn't show which way it moves a threshold.", "threshold_shift_of_all_cells_V": {"mean": -0.209, "standard_error": 0.072, "cells": 126, "mean_from_the_stack_with_no_layer": 0.06}, "r2SCAN": {"vacuum_step_hafnia_less_silica_eV": -1.971, "slab_gap_eV": 3.801, "highest_filled_state_shares": {"O": 0.95, "Si": 0.0, "Hf": 0.03, "Ta": 0.0, "Ge": 0.01}, "lowest_empty_state_shares": {"O": 0.35, "Si": 0.0, "Hf": 0.09, "Ta": 0.55, "Ge": 0.01}, "threshold_shift_V": 0.676, "largest_force_left_eV_per_angstrom": 0.113, "dopants": {"Ge": {"effective_coordination_number": 4.11, "oxygen_bond_angstrom": 1.769, "share_of_its_oxygens_on_Si": 0.3, "share_of_its_oxygens_on_Hf": 0.57}, "Ta": {"effective_coordination_number": 6.28, "oxygen_bond_angstrom": 2.006, "share_of_its_oxygens_on_Si": 0.0, "share_of_its_oxygens_on_Hf": 0.83}}, "Si_O_Si_bridges": 43, "oxygens_on_one_Si": 10, "O_O_bonds": 0}, "structure_from_the_learned_potentials": {"cell_angstrom": [10.5, 10.5, 29.0], "elements": "O O Si O O O O Si O O O Si O O O Si O Si Si O O O O O O O Si O Si Si O O O Si O O Si O Si O Si O O O O Si O O Si O Si O O O O Si O O Si O O Si Si O O Si Si O Si Si O O O O Hf O O O O O O O O O Hf Hf O Hf Hf O O Hf O Hf O O O Hf O Hf Hf O O O O O O Hf Hf O O O Hf Hf O O Hf O Hf O O Hf O O O Hf O O O O Hf Hf O Hf O O O Hf O O O O Hf Hf Ta Ge O O O Ge O O O Ge O Ge O Ta O Ge O O O O O Ge O O O", "tags": "1000100110000110010010110010011010101111100110011111001110000100111100112212111222122212111221121121212122212211121212112222122111122211211121211111111111111111111111111", "positions_angstrom": [[6.48, 9.105, 9.672], [10.329, 9.98, 5.289], [3.38, 1.358, 5.992], [6.757, 5.049, 8.186], [0.441, 8.956, 9.835], [6.169, 8.656, 5.489], [4.841, 9.188, 7.671], [4.752, 9.114, 11.95], [10.049, 8.48, 16.521], [3.032, 5.545, 5.064], [8.821, 7.913, 5.365], [7.364, 7.682, 6.032], [7.902, 3.769, 6.217], [8.588, 7.695, 10.041], [3.092, 1.68, 10.083], [0.332, 0.782, 6.108], [10.494, 8.426, 7.397], [4.212, 2.043, 8.972], [10.331, 9.633, 8.487], [9.469, 2.91, 8.213], [10.33, 6.786, 11.548], [4.723, 3.605, 8.813], [5.147, 5.757, 10.23], [5.386, 0.926, 9.171], [10.488, 4.592, 6.509], [1.016, 7.548, 5.098], [10.324, 3.476, 9.479], [3.54, 8.05, 5.726], [9.413, 3.357, 6.653], [0.224, 10.215, 12.806], [2.316, 2.932, 12.076], [0.295, 0.471, 7.711], [0.512, 2.223, 10.212], [10.304, 8.426, 5.767], [4.17, 9.428, 10.432], [1.853, 0.997, 5.672], [9.972, 1.501, 15.03], [4.973, 7.513, 12.104], [2.227, 4.397, 12.744], [9.529, 4.36, 10.558], [1.822, 1.794, 11.069], [9.912, 2.078, 5.785], [6.963, 6.157, 5.729], [6.826, 3.754, 10.506], [0.943, 4.554, 8.978], [3.625, 4.202, 5.83], [1.872, 6.428, 7.23], [0.449, 2.788, 14.964], [7.804, 8.615, 8.977], [1.324, 0.474, 11.885], [5.887, 4.548, 9.456], [8.409, 1.658, 15.472], [3.558, 1.579, 7.599], [3.666, 2.724, 5.141], [7.162, 2.413, 12.895], [5.133, 9.811, 9.173], [6.124, 9.964, 12.32], [4.324, 0.111, 5.525], [2.386, 6.914, 5.746], [5.187, 4.408, 6.198], [7.48, 7.823, 7.632], [9.904, 8.165, 10.856], [4.714, 9.126, 6.07], [2.556, 3.998, 7.054], [9.649, 9.322, 11.97], [9.86, 5.257, 11.875], [4.742, 5.954, 11.803], [9.447, 4.586, 16.947], [6.7, 4.818, 6.575], [1.29, 4.928, 7.465], [0.654, 4.759, 12.682], [8.747, 9.908, 8.716], [6.388, 5.788, 23.872], [1.138, 8.542, 22.111], [2.739, 3.585, 18.472], [1.13, 5.814, 21.92], [8.466, 5.042, 12.7], [8.033, 7.969, 18.634], [5.76, 1.816, 17.778], [4.642, 8.544, 22.099], [4.64, 0.569, 21.914], [6.388, 0.538, 23.867], [7.367, 5.431, 18.294], [2.885, 5.79, 23.866], [9.89, 9.662, 22.409], [8.136, 1.825, 23.504], [2.877, 4.778, 20.281], [8.137, 7.074, 23.501], [1.166, 0.909, 19.81], [2.496, 9.077, 16.181], [9.738, 4.754, 20.108], [4.638, 1.827, 23.498], [4.636, 3.293, 22.109], [4.688, 0.791, 19.661], [6.397, 4.658, 20.3], [9.888, 8.227, 23.936], [0.883, 9.267, 13.934], [7.069, 0.737, 16.692], [6.386, 8.229, 23.923], [2.89, 8.814, 18.486], [4.638, 7.079, 23.493], [6.541, 9.253, 17.098], [6.386, 2.979, 23.933], [1.188, 7.622, 18.338], [1.134, 3.29, 22.108], [9.885, 5.785, 23.872], [8.144, 8.539, 22.111], [7.202, 0.523, 13.55], [9.883, 4.409, 22.401], [9.884, 2.977, 23.929], [2.987, 7.291, 20.009], [9.927, 7.294, 20.048], [8.122, 6.34, 19.94], [2.884, 4.41, 22.401], [9.862, 10.072, 20.265], [2.891, 8.228, 23.922], [9.962, 8.804, 18.521], [9.891, 0.536, 23.88], [8.265, 1.108, 19.874], [4.641, 4.5, 18.438], [2.885, 2.978, 23.928], [2.891, 9.661, 22.397], [8.143, 0.563, 21.923], [4.639, 5.814, 21.916], [8.462, 0.191, 18.112], [1.136, 1.825, 23.5], [2.892, 0.537, 23.865], [0.944, 2.388, 18.231], [1.148, 4.866, 18.382], [6.339, 9.912, 19.98], [4.638, 6.084, 19.844], [6.388, 4.41, 22.403], [8.134, 3.286, 22.109], [1.135, 7.076, 23.5], [8.236, 2.83, 18.52], [2.871, 1.169, 14.731], [8.135, 5.813, 21.919], [1.223, 6.279, 19.839], [3.03, 2.01, 19.701], [2.923, 9.983, 20.264], [1.133, 0.567, 21.919], [6.697, 3.863, 16.554], [6.394, 9.662, 22.398], [3.951, 9.993, 14.922], [10.04, 3.626, 18.556], [7.081, 4.012, 12.239], [5.173, 8.316, 15.019], [1.149, 10.093, 18.373], [9.98, 2.147, 20.118], [6.328, 8.515, 18.812], [5.701, 4.995, 12.719], [7.822, 9.479, 14.809], [5.784, 0.624, 14.998], [7.824, 5.199, 16.581], [7.583, 6.674, 15.683], [6.798, 8.259, 15.557], [0.274, 0.492, 15.974], [6.37, 3.557, 18.565], [2.707, 4.173, 14.259], [0.797, 9.339, 15.705], [6.361, 2.074, 20.062], [4.21, 10.275, 18.057], [4.806, 7.65, 18.355], [6.318, 7.27, 20.267], [3.189, 5.497, 12.035], [2.249, 2.725, 15.142], [9.698, 0.821, 13.513], [3.674, 9.597, 13.045], [3.0, 3.126, 16.639]]}, "structure_after_r2SCAN": {"cell_angstrom": [10.5, 10.5, 29.0], "elements": "O O Si O O O O Si O O O Si O O O Si O Si Si O O O O O O O Si O Si Si O O O Si O O Si O Si O Si O O O O Si O O Si O Si O O O O Si O O Si O O Si Si O O Si Si O Si Si O O O O Hf O O O O O O O O O Hf Hf O Hf Hf O O Hf O Hf O O O Hf O Hf Hf O O O O O O Hf Hf O O O Hf Hf O O Hf O Hf O O Hf O O O Hf O O O O Hf Hf O Hf O O O Hf O O O O Hf Hf Ta Ge O O O Ge O O O Ge O Ge O Ta O Ge O O O O O Ge O O O", "tags": "1000100110000110010010110010011010101111100110011111001110000100111100112212111222122212111221121121212122212211121212112222122111122211211121211111111111111111111111111", "positions_angstrom": [[6.462, 9.125, 9.671], [10.329, 9.98, 5.289], [3.38, 1.358, 5.992], [6.757, 5.049, 8.186], [0.426, 9.012, 9.861], [6.169, 8.656, 5.489], [4.841, 9.188, 7.671], [4.702, 9.246, 11.973], [9.966, 8.84, 16.656], [3.032, 5.545, 5.064], [8.821, 7.913, 5.365], [7.364, 7.682, 6.032], [7.902, 3.769, 6.217], [8.573, 7.776, 10.099], [3.045, 1.71, 10.068], [0.332, 0.782, 6.108], [10.494, 8.426, 7.397], [4.193, 2.054, 8.975], [10.331, 9.633, 8.487], [9.469, 2.91, 8.213], [10.326, 6.88, 11.588], [4.723, 3.605, 8.813], [5.119, 5.839, 10.194], [5.373, 0.947, 9.176], [10.488, 4.592, 6.509], [1.016, 7.548, 5.098], [10.287, 3.533, 9.481], [3.54, 8.05, 5.726], [9.413, 3.357, 6.653], [0.179, 10.385, 12.869], [2.391, 3.045, 12.045], [0.295, 0.471, 7.711], [0.469, 2.316, 10.278], [10.304, 8.426, 5.767], [4.144, 9.5, 10.436], [1.853, 0.997, 5.672], [9.883, 1.763, 15.037], [4.924, 7.64, 12.117], [2.211, 4.519, 12.68], [9.47, 4.477, 10.497], [1.811, 1.898, 11.089], [9.912, 2.078, 5.785], [6.963, 6.157, 5.729], [6.782, 3.834, 10.525], [0.942, 4.567, 8.977], [3.625, 4.202, 5.83], [1.872, 6.428, 7.23], [0.367, 3.046, 14.94], [7.79, 8.633, 8.976], [1.299, 0.617, 11.96], [5.851, 4.597, 9.448], [8.322, 1.933, 15.486], [3.558, 1.579, 7.599], [3.666, 2.724, 5.141], [7.107, 2.587, 12.932], [5.118, 9.831, 9.169], [6.064, 10.115, 12.346], [4.324, 0.111, 5.525], [2.386, 6.914, 5.746], [5.187, 4.408, 6.198], [7.48, 7.823, 7.632], [9.892, 8.262, 10.908], [4.714, 9.126, 6.07], [2.556, 3.998, 7.054], [9.668, 9.427, 12.026], [9.825, 5.346, 11.831], [4.7, 6.087, 11.761], [9.382, 4.972, 17.043], [6.7, 4.818, 6.575], [1.29, 4.928, 7.465], [0.62, 4.778, 12.584], [8.741, 9.911, 8.691], [6.295, 6.299, 23.98], [1.045, 9.053, 22.22], [2.655, 4.049, 18.516], [1.037, 6.326, 22.028], [8.435, 5.166, 12.666], [7.951, 8.445, 18.76], [5.665, 2.253, 17.9], [4.549, 9.055, 22.208], [4.548, 1.08, 22.023], [6.296, 1.049, 23.976], [7.287, 5.872, 18.379], [2.793, 6.301, 23.974], [9.798, 10.173, 22.517], [8.044, 2.336, 23.613], [2.792, 5.254, 20.377], [8.044, 7.585, 23.61], [1.09, 1.381, 19.902], [2.427, 9.433, 16.309], [9.662, 5.231, 20.232], [4.545, 2.338, 23.607], [4.544, 3.804, 22.218], [4.602, 1.267, 19.754], [6.306, 5.152, 20.403], [9.795, 8.738, 24.045], [0.843, 9.505, 14.054], [6.926, 1.173, 16.752], [6.293, 8.741, 24.032], [2.812, 9.271, 18.597], [4.545, 7.59, 23.602], [6.474, 9.669, 17.167], [6.293, 3.49, 24.041], [1.113, 8.077, 18.468], [1.041, 3.801, 22.217], [9.792, 6.296, 23.98], [8.051, 9.05, 22.22], [7.12, 0.707, 13.574], [9.79, 4.92, 22.51], [9.792, 3.488, 24.038], [2.909, 7.765, 20.13], [9.842, 7.755, 20.161], [8.023, 6.809, 20.04], [2.792, 4.921, 22.51], [9.758, 10.555, 20.362], [2.798, 8.74, 24.031], [9.887, 9.25, 18.645], [9.798, 1.048, 23.989], [8.17, 1.585, 19.971], [4.547, 4.958, 18.522], [2.793, 3.49, 24.037], [2.798, 10.173, 22.506], [8.051, 1.074, 22.032], [4.546, 6.325, 22.025], [8.317, 0.695, 18.201], [1.043, 2.337, 23.609], [2.8, 1.049, 23.974], [0.852, 2.841, 18.337], [1.066, 5.322, 18.487], [6.251, 10.388, 20.081], [4.55, 6.55, 19.946], [6.295, 4.922, 22.512], [8.042, 3.797, 22.217], [1.042, 7.587, 23.609], [8.145, 3.325, 18.711], [2.81, 1.451, 14.819], [8.042, 6.324, 22.028], [1.144, 6.734, 19.948], [2.954, 2.49, 19.752], [2.828, 10.475, 20.37], [1.041, 1.078, 22.028], [6.649, 4.218, 16.673], [6.302, 10.173, 22.506], [3.862, 10.25, 14.937], [9.962, 4.08, 18.69], [7.031, 4.163, 12.234], [5.083, 8.608, 15.16], [1.062, 10.553, 18.477], [9.903, 2.612, 20.235], [6.242, 8.984, 18.912], [5.649, 5.142, 12.698], [7.77, 9.714, 14.82], [5.701, 0.873, 15.04], [7.761, 5.569, 16.681], [7.504, 7.022, 15.771], [6.72, 8.606, 15.664], [0.191, 0.805, 16.03], [6.275, 4.006, 18.68], [2.662, 4.378, 14.214], [0.726, 9.654, 15.814], [6.244, 2.563, 20.186], [4.158, 10.702, 18.169], [4.725, 8.098, 18.461], [6.227, 7.749, 20.374], [3.143, 5.638, 11.968], [2.161, 3.01, 15.178], [9.636, 1.005, 13.546], [3.632, 9.77, 13.07], [2.827, 3.525, 16.685]]}, "run_times": ["melt and quench of 2 cells with the learned potential PET-MAD, 64 runs (169 atoms): 2,138 to 6,758 s each on 4 vCPUs (AMD EPYC, Intel Xeon).", "r²SCAN relaxation, 127 runs (169 atoms): 109 to 902 s each on 16 vCPUs (AMD EPYC, Intel Xeon).", "HSE06 single point, 4 runs (169 atoms): 449 to 876 s each on 16 vCPUs (AMD EPYC, Intel Xeon)."]}